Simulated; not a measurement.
{"formula": "TlS2AtO8", "space_group": "C2/m", "property": "refractive index and optical absorption", "method": {"name": "r²SCAN by independent particles, moved to HSE06's gap, without excitons, local fields, phonons or spin–orbit coupling", "program": "dft", "known_error": "In our tests on 54 crystals with direct gaps over 1.2 eV, it missed the refractive index measured below the gap by 3% on average, while Abbe numbers were about a quarter too high, and absorption near the edge was often only half the measured."}, "notes": ["Local fields, which are strong in a molecule or a molecular ion, would lower the index most along its bonds, and can halve the birefringence. If p, d or f levels of Tl and At form a band edge, spin–orbit coupling mixes them, which can brighten a weak or forbidden transition, though not one that parity forbids, and can shrink the spread between polarisations.", "The onsets share the error of HSE06's gap. In our tests on 150 semiconductors to which it gave 1 to 4 eV, HSE06 missed the measured gap by 0.3 eV on average, and was up to about 1 eV too narrow in ionic ones.", "In our tests on five halides of Tl or Pb, HSE06's gap with the coupling was 0.4 to 1.0 eV narrower than the measured one.", "Coordinates of k are in the reciprocal axes of the conventional cell.", "The remaining notes are on the crystal's structure and ground state.", "Nearly all the compounds of At from which the hull is built are copies of like elements' compounds, so a missing competing phase is likelier than usual.", "Spin–orbit coupling, left out unless a result names it, is strong in At. In our r²SCAN tests it raised four astatides' formation energies by 0.2 eV per At atom, lowered KAtF₄'s by as much, and narrowed the astatides' gaps by up to 0.9 eV.", "The gap in r²SCAN is typically 20 to 30% too narrow, by our tests."], "caution": "Some of these results are doubtful; see the notes after them.", "structure": {"cell": {"a": 10.304, "b": 5.31, "c": 8.848, "beta": 118.84}, "sites": [["Tl", "2a", 0, 0, 0], ["S", "4i", 0.408, 0, 0.2363], ["At", "2c", 0, 0, 0.5], ["O", "4i", 0.2937, 0, 0.2862], ["O", "4i", 0.3624, 0, 0.0543], ["O", "8j", 0.012, 0.2737, 0.3182]], "relaxed_in": "r²SCAN", "starting_structure": "a guess, made by putting other elements into another crystal's structure, with its cell estimated from like compounds, by learned potentials and a fit to DFT's volumes"}, "values": {"refractive_index_at_long_wavelengths": 1.8, "electronic_permittivity": 3.23, "refractive_index_at_589_nm": 1.84, "refractive_index_at_589_nm_by_polarisation": {"nearly perpendicular to the bc plane": 1.65, "along b": 1.91, "at 5° from c": 1.95}, "birefringence_at_long_wavelengths": 0.258, "birefringence_at_589_nm": 0.293, "abbe_number": 25, "onset_of_direct_absorption_at_1_per_μm_eV": 4.31, "onset_above_band_gap_eV": 0.4, "onset_of_direct_absorption_at_10_per_μm_eV": 4.67, "direct_absorption_at_589_nm_per_μm": 0, "efficiency_of_an_ideal_solar_cell_0.5_μm_thick_by_direct_absorption_percent": 0.0}, "ground_state": {"method": "r²SCAN", "program": "dft", "energy_above_hull_meV_per_atom": 0, "magnetic_order": "none"}, "notes_on_the_results": {"notes": ["Every transition is moved up by 0.92 eV, which makes the least direct gap 3.98 eV, as in HSE06. The band gap in HSE06 is 3.90 eV, and without phonons nothing is absorbed between the two.", "The transition across r²SCAN's least direct gap, at a point near k = (0.13, 0.51, 0.05), is weak: its Kane energy 2|p|²/m is 0.01 eV, as a mean over polarisations. The first transition at that point whose mean Kane energy is 1 eV or more lies 2.33 eV higher.", "Direct absorption that is under 1 per μm, but can still matter in a thick piece, begins at the least direct gap of 3.98 eV.", "Some polarisation reaches 1 per μm at 3.99 eV, but from 4.04 to 4.28 eV none does, and only at 4.71 eV do they all. The first polarisation lies nearly perpendicular to the ab plane and the last nearly perpendicular to the bc plane, 81° apart. In between, the strongest absorption falls back to 0.51 per μm, at 4.20 eV.", "Up to 11 eV, the mean ε₂, smoothed by 0.1 eV, has peaks of 2.7 at 4.8 eV, 2.9 at 6.7 eV and 3.5 at 8.6 eV.", "Spin–orbit coupling, which is left out, narrows the least direct gap by 0.09 eV, and may move the onsets by as much.", "A weaker band lies below the main absorption, and the onset at 1 per μm may be either's."]}, "run_times": {"this_property": ["HSE06 single point with band energies (12 atoms, 30 k-points, bands at 7 k-points): 9 s on 16 vCPUs (AMD EPYC).", "r²SCAN single point with independent-particle optics, 2 runs (12 atoms, 100 k-points): 25 s (1 k-point for the optics, 22 empty bands) and 15 min (43 empty bands, k·p interpolation between the k-points) on 4 vCPUs (Intel Xeon).", "Together these used 66 vCPU-minutes."]}}